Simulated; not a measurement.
{"formula": "TiMoGaC", "space_group": "P6_3mc", "property": "optical response and colour of a metal", "method": {"name": "r²SCAN", "program": "dft", "known_error": "In our tests on 21 metals, its reflectance near 633 nm missed the measured one by 4 percentage points in the median, but by 19 to 28 in copper, TiN and AuAl₂, and in an earlier test by 38 in VN."}, "notes": ["The spectrum is that of independent particles, without local fields or spin–orbit coupling. The free electrons' damping isn't calculated, but taken as 0.1 eV. The transitions between bands are smeared by 0.1 eV, and their lifetimes, which would smooth peaks and dips, are left out.", "A reflectance is a flat surface's at normal incidence, and the colour is that of its mirror reflection in daylight. They and ε are means over polarisations. The film is free-standing and has that mean ε, and the sunlight is AM1.5G. The sphere is far smaller than the wavelength, and a value for a range is a mean over photon energy. The dip is the lowest clear local minimum from 390 to 750 nm, and its place is only rough.", "The lowest plasmon is taken as the first energy at which ε₁ rises through zero with an ε₂ under 2, or under 5 if that zero is sharp. The strongest peak of energy loss can lie far higher. Over 8 eV ε₁ often grazes zero, so the plasmon can be many eV wide, and another zero could have counted. Its energy hasn't been tested against measurement."], "structure": {"cell": {"a": 3.044, "c": 13.218}, "sites": [["Ti", "2b", "1/3", "2/3", 0], ["Mo", "2b", "1/3", "2/3", 0.3246], ["Ga", "2b", "1/3", "2/3", 0.6636], ["C", "2a", 0, 0, 0.414]], "relaxed_in": "r²SCAN", "starting_structure": "a calculated one from the Open Quantum Materials Database"}, "values": {"unscreened_plasma_energy_of_free_electrons_eV": 3.8, "least_unscreened_plasma_energy_over_polarisations_eV": 2.88, "polarisation_of_plasmon_and_onset": "across c", "lowest_plasmon_eV": 19.2, "interband_onset_eV": null, "reflectance_percent": {"450 nm": 51, "550 nm": 47, "633 nm": 48, "650 nm": 49}, "permittivity_at_633_nm": {"ε1": 7.6, "ε2": 18}, "dip_in_reflectance": {"wavelength_nm": 560, "reflectance_percent": 46}, "interband_ε2": {"0.5 eV": 6.3, "0.75 eV": 33, "1 eV": 40, "1.25 eV": 28, "1.5 eV": 21, "2 eV": 17, "3 eV": 20, "5 eV": 15}, "colour_CIELAB": {"L*": 75, "a*": 1, "b*": -4, "C*": 5}, "sunlight_absorbed_by_an_opaque_piece_percent": 47, "daylight_through_a_10_nm_film_percent": 23, "width_of_hyperbolic_range_eV": 0.04, "absorption_of_a_small_sphere_in_water_um2_per_um3": {"400 to 700 nm": 10, "700 to 1350 nm": 4.8}, "mean_interband_ε2_from_800_to_2500_nm": 29}, "ground_state": {"method": "r²SCAN", "program": "dft", "energy_above_hull_meV_per_atom": 18, "magnetic_order": "none"}, "notes_on_the_results": {"notes": ["The free electrons' plasma energy is 3.80 eV (4.2 across c and 2.9 along c). The plasmon is given for light polarised across c, where the crystal conducts best. That polarisation's ε₁ first rises through zero at 0.57 eV, but with an ε₂ of 19 that is too damped to count as a plasmon. The lowest zero that is sharp, or has little loss, is the plasmon at 19.20 eV.", "Up to 8 eV, the mean ε₂ of the transitions between bands has local peaks of 43 at 0.9 eV, 24 at 2.6 eV and 15 at 5.0 eV. For light polarised across c, the ε₂ of the transitions between bands is already over 1 at 0.3 eV, the lowest energy that is looked at, so no onset is given. A clear window, in which it stays under 1 just above the plasmon, is looked for only where the plasmon lies under 5 eV.", "Between 0.5 and 5 eV, a small sphere of it in water absorbs with its most prominent peak at 3.85 eV, where its cross-section for each volume is 37 μm² per μm³ and ε is 0.49 + 8.3i for the polarisation that absorbs most. The sphere's plasmon needs ε₁ near −3.5 and a small ε₂.", "From 4.99 eV to 6.00 eV, ε₁ is negative for one polarisation and positive for another, and that is the widest of several such stretches. But to count as hyperbolic it has to be larger in size than ε₂ in both, and no such range is 0.05 eV wide. Within that stretch it comes nearest at 5.56 eV, where ε is −1.6 + 9.2i across c and 1.9 + 12i along c."]}, "run_times": {"this_property": ["r²SCAN single point with independent-particle optics (8 atoms, 784 k-points, 98 bands, k·p interpolation between the k-points): 65 s on 4 vCPUs (AMD EPYC)."]}}